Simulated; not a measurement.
{"formula": "Y2Mg3In4", "space_group": "Cmce", "property": "optical response and colour of a metal", "method": {"name": "r²SCAN", "program": "dft", "known_error": "In our tests on 21 metals, its reflectance near 633 nm missed the measured one by 4 percentage points in the median, but by 19 to 28 in copper, TiN and AuAl₂, and in an earlier test by 38 in VN."}, "notes": ["The spectrum is that of independent particles, without local fields or spin–orbit coupling. The free electrons' damping isn't calculated, but taken as 0.1 eV. The transitions between bands are smeared by 0.1 eV, and their lifetimes, which would smooth peaks and dips, are left out.", "A reflectance is a flat surface's at normal incidence, and the colour is that of its mirror reflection in daylight. They and ε are means over polarisations. The film is free-standing and has that mean ε, and the sunlight is AM1.5G. The sphere is far smaller than the wavelength, and a value for a range is a mean over photon energy.", "The lowest plasmon is taken as the first energy at which ε₁ rises through zero with an ε₂ under 2, or under 5 if that zero is sharp. The strongest peak of energy loss can lie far higher. Over 8 eV ε₁ often grazes zero, so the plasmon can be many eV wide, and another zero could have counted. Its energy hasn't been tested against measurement."], "structure": {"cell": {"a": 6.333, "b": 16.954, "c": 8.226}, "sites": [["Y", "8f", 0, 0.0997, 0.3976], ["Mg", "4a", 0, 0, 0], ["Mg", "8e", 0.25, 0.2641, 0.25], ["In", "8e", 0.25, 0.4371, 0.25], ["In", "8f", 0, 0.1697, 0.0222]], "relaxed_in": "r²SCAN", "starting_structure": "a calculated one from the Alexandria database"}, "values": {"unscreened_plasma_energy_of_free_electrons_eV": 3.38, "least_unscreened_plasma_energy_over_polarisations_eV": 2.65, "polarisation_of_plasmon_and_onset": "along c", "lowest_plasmon_eV": 11.9, "interband_onset_eV": null, "reflectance_percent": {"450 nm": 59, "550 nm": 60, "633 nm": 61, "650 nm": 62}, "permittivity_at_633_nm": {"ε1": -6.0, "ε2": 22}, "interband_ε2": {"0.5 eV": 87, "0.75 eV": 46, "1 eV": 42, "1.25 eV": 38, "1.5 eV": 30, "2 eV": 22, "3 eV": 14, "5 eV": 5.4}, "plasmonic_quality_−ε1/ε2_at_633_nm": 0.27, "colour_CIELAB": {"L*": 82, "a*": 0, "b*": 1, "C*": 1}, "sunlight_absorbed_by_an_opaque_piece_percent": 36, "daylight_through_a_10_nm_film_percent": 20, "width_of_hyperbolic_range_eV": 0.0, "absorption_of_a_small_sphere_in_water_um2_per_um3": {"400 to 700 nm": 14, "700 to 1350 nm": 4.3}, "mean_interband_ε2_from_800_to_2500_nm": 44}, "ground_state": {"method": "r²SCAN", "program": "dft", "energy_above_hull_meV_per_atom": 95, "magnetic_order": "none"}, "notes_on_the_results": {"notes": ["The free electrons' plasma energy is 3.38 eV (3.6 along a, 2.6 along b and 3.8 along c). The plasmon is given for light polarised along c, where the crystal conducts best. With the transitions between bands, the lowest plasmon lies at 11.90 eV, where that polarisation's ε₁ rises through zero and ε₂, with the free electrons' part, is 0.13.", "For light polarised along c, the ε₂ of the transitions between bands is already over 1 at 0.3 eV, the lowest energy that is looked at, so no onset is given. A clear window, in which it stays under 1 just above the plasmon, is looked for only where the plasmon lies under 5 eV.", "At 633 nm, depending on the polarisation, it reflects 62% along a, 58% along b and 64% along c, a contrast of 6 points.", "The absorption of a small sphere of it in water has no strong, clear peak between 0.5 and 5 eV, but rises to 86 μm² per μm³ by 5 eV. The sphere's plasmon needs ε₁ near −3.5 and a small ε₂.", "From 0.97 eV to 1.35 eV, ε₁ is negative for one polarisation and positive for another. But to count as hyperbolic it has to be larger in size than ε₂ in both, and no such range is 0.05 eV wide. Within that stretch it comes nearest at 1.18 eV, where ε is −13 + 45i along a, 4.4 + 36i along b and −7.0 + 38i along c."]}, "run_times": {"this_property": ["r²SCAN single point with independent-particle optics (18 atoms, 160 k-points, 80-point k-mesh for the optics, 248 bands, k·p interpolation between the k-points): 74 s on 16 vCPUs (Intel Xeon)."]}}